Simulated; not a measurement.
{"material": "amorphous Hf₇₆Zr₁₇Y₇ oxynitride with 47% N", "nominal_atomic_percent": {"Hf": 29.33, "N": 28.86, "O": 32.55, "Y": 2.7, "Zr": 6.56}, "how_its_cells_were_made": "The learned potential PET-MAD-S 1.6 cooled 6 melts of about 99 atoms (starting temperature 4400 to 4500 K) at 96 to 99 K/ps, with its pressure corrected to DFT's, to 45% of their starting temperature, and then to 300 K in a few ps. VASP, in r²SCAN+rVV10 without spin, then relaxed each glass's atoms and volume at 0 K. Springs kept the hot anions from pairing. So fast a quench leaves more disorder than a real glass has, and the composition may really crystallise or unmix.", "cell": "Number 2 of 6. One cell's values scatter about the glass's.", "atoms_in_the_cell": {"Hf": 30, "N": 29, "O": 33, "Y": 3, "Zr": 6}, "structure": {"method": "A learned potential's quench, last relaxed in r²SCAN+rVV10 by our DFT code.", "cubic_cell_side_angstrom": 10.933, "positions_angstrom": {"Hf": [[7.27, 8.87, 2.84], [0.05, 0.49, 5.86], [8.3, 2.56, 8.01], [5.04, 0.59, 2.88], [0.17, 3.61, 5.56], [1.92, 0.82, 3.17], [0.71, 0.29, 10.83], [5.93, 9.9, 6.34], [7.56, 1.44, 5.05], [1.34, 6.2, 0.43], [7.78, 5.23, 9.67], [6.59, 0.42, 0.16], [3.18, 0.11, 8.71], [10.87, 8.73, 2.95], [9.48, 5.91, 2.26], [5.92, 4.76, 7.12], [10.53, 5.7, 8.18], [8.65, 10.45, 8.56], [5.44, 7.29, 4.82], [2.84, 5.14, 6.51], [6.59, 7.99, 9.18], [8.24, 4.58, 4.86], [6.38, 5.91, 1.5], [9.58, 2.96, 0.13], [0.89, 2.52, 8.45], [4.03, 6.4, 9.92], [3.59, 1.74, 6.18], [7.04, 3.02, 2.06], [0.83, 3.69, 2.58], [0.1, 6.62, 5.14]], "N": [[0.1, 2.1, 1.34], [5.92, 6.2, 10.5], [4.33, 3.66, 6.18], [6.99, 6.35, 8.04], [2.14, 9.86, 10.15], [7.98, 4.41, 0.69], [4.63, 0.4, 7.2], [2.23, 1.69, 9.81], [3.06, 7.43, 0.74], [9.05, 6.89, 9.7], [10.34, 9.77, 9.91], [10.39, 4.81, 3.79], [10.5, 7.49, 7.05], [9.5, 3.99, 9.1], [1.16, 4.37, 7.48], [0.42, 2.01, 4.1], [8.3, 1.58, 1.17], [1.45, 7.72, 3.89], [5.52, 1.82, 1.22], [9.59, 7.48, 3.99], [3.56, 1.19, 4.27], [10.79, 7.45, 1.36], [9.68, 5.12, 6.26], [6.98, 8.59, 4.83], [6.7, 5.74, 5.48], [5.98, 10.03, 1.69], [4.59, 8.41, 6.32], [7.35, 9.16, 7.68], [1.73, 1.37, 7.01]], "O": [[2.65, 2.73, 2.29], [10.41, 1.55, 9.63], [10.28, 10.25, 7.31], [8.52, 2.65, 3.67], [6.75, 3.67, 8.66], [10.74, 4.71, 0.97], [6.26, 0.05, 4.51], [1.04, 6.81, 9.38], [7.67, 5.13, 3.01], [3.28, 0.0, 1.78], [3.89, 5.9, 4.41], [9.02, 9.83, 2.28], [3.85, 8.74, 3.83], [4.17, 5.66, 8.0], [1.92, 4.24, 4.81], [5.6, 7.3, 2.71], [2.03, 6.95, 6.26], [7.44, 3.21, 6.19], [7.87, 0.76, 6.94], [4.77, 0.03, 10.1], [4.62, 8.35, 9.55], [2.11, 9.6, 7.42], [7.6, 9.49, 10.31], [10.15, 2.24, 6.83], [2.02, 5.37, 2.23], [1.22, 10.31, 4.61], [5.18, 4.38, 1.92], [9.26, 0.34, 4.64], [2.83, 4.84, 10.55], [7.77, 1.18, 9.43], [6.01, 2.45, 3.8], [7.97, 7.37, 1.56], [0.52, 10.55, 1.94]], "Y": [[3.64, 2.85, 0.34], [4.09, 3.76, 3.79], [8.23, 7.45, 6.37]], "Zr": [[0.6, 8.74, 8.44], [3.78, 9.46, 0.37], [3.1, 7.07, 2.87], [2.67, 8.77, 5.55], [9.29, 8.35, 0.08], [9.68, 0.97, 2.62]]}}, "density": {"method": "The volume that VASP's r²SCAN+rVV10 gave after the learned potential's quench.", "known_error": "It was 4% from the measured density (root mean square) in 45 oxide glasses and dense films.", "g_per_cm3": 9.03}, "thermal_conductivity": {"method": "Calculated by the harmonic theory of Allen and Feldman, in r²SCAN+rVV10 without spin, by our plane-wave PAW DFT code. That relaxed the cell's atoms again at its volume, to 0.003 eV/Å, and found its force constants by perturbation theory, at 500 eV and Γ. They were interpolated to 4×4×4 wavevectors, with the long-ranged forces of the Born charges. A mode's diffusivity sums its couplings to the others by the heat flux, and we gave that sum's delta function a Gaussian's standard deviation of 1.1 meV, which is four spacings of the lower half of the modes. The modes have Bose–Einstein statistics, and the structure is frozen at every temperature. Anharmonicity, the long free paths of sound waves, any electrons' heat and a film's interfaces are left out.", "known_error": "It usually reads low, and it failed its check on films. For about 55 bulk oxide glasses at room temperature, it gave a median 0.8 of the measured value, and 0.65 to 1.1 for eight in ten. About a quarter of those were measured as diffusivities, which we multiplied by our own heat capacities. For 19 oxide and nitride films the median was 0.8 too, but that range was 0.5 to 1.6, and it predicted the changes between one laboratory's films no better than assuming none. In–Zn and In–Ga–Zn oxides read 0.45 to 0.75, and no oxide of Hf or Zr could be checked. Other temperatures are nearly unchecked, and the cold values can be much lower still, as Si₃N₄'s was at 100 K.", "at_300_k_w_per_m_k": 0.818, "along_x_y_and_z_at_300_k_w_per_m_k": [0.797, 0.815, 0.843], "by_temperature_w_per_m_k": {"100 K": 0.419, "150 K": 0.565, "200 K": 0.677, "250 K": 0.759, "300 K": 0.818, "400 K": 0.892, "500 K": 0.934, "600 K": 0.959}}, "dielectric_response": {"method": "Perturbation theory in r²SCAN+rVV10 by our DFT code, on a shifted 2×2×2 mesh, with the ions' part from the harmonic modes at Γ. One soft mode can dominate that part in a cell.", "known_error": "These weren't themselves checked against measurements. In 356 oxide cells both constants were a median 2% above those of a method in VASP, whose static constant erred by about 25% against measured oxides. That one was 1.6 to 1.8 times too high for five of nine films with much La or Zr, and only 0.4 to 0.6 of the four highest measured constants, those of Nb₂O₅, SrTa₂O₆, LaLuO₃ and a bismuth borate.", "electronic_dielectric_constant": 5.92, "static_dielectric_constant": 30.4, "mean_born_charges_e": {"Hf": 4.79, "N": -3.3, "O": -2.72, "Y": 3.85, "Zr": 5.02}}, "run_times": ["r²SCAN+rVV10 relaxation, perturbation theory with a field and Allen–Feldman sums in our DFT code (101 atoms): 1,035 s on 16 vCPUs (AMD EPYC)."]}